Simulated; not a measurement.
{"formula": "ZrCu8In3", "space_group": "R3m", "property": "Bader charges", "method": {"name": "r²SCAN, with Bader's analysis of the density", "program": "our DFT code", "known_error": "In our tests on over 100 crystals, our DFT code's and VASP's mean charges of an element differed by 0.01 e in the median, and by about 0.3 e at most, in perchlorates, where our DFT code's match a calculation with all the electrons."}, "notes": ["Sites are numbered by element in the order of the structure's list, and are given only where an element's atoms differ by 0.05 e or more.", "A Bader charge is not an oxidation state: in a salt it's usually smaller, and in an alloy it also counts how the atoms share the space.", "Our own script averages the atoms' charges, and gives any maximum of the density on a bond between two like atoms of a non-metal or metalloid to those atoms.", "Electrons between the atoms, as in an electride, count as an atom's unless the density has a maximum there."], "values": {"mean_charges_e": {"Zr": 1.55, "Cu": -0.29, "In": 0.25}, "charges_of_unlike_sites_e": {"Cu1": -0.19, "Cu2": -0.38, "Cu3": -0.32, "Cu4": -0.26, "In1": 0.12, "In2": 0.38, "In3": 0.24}, "mean_basin_volumes_Å3": {"Zr": 14.4, "Cu": 13.3, "In": 18.2}}, "structure": {"cell": {"a": 4.979, "c": 24.494}, "sites": [["Zr", "3a", 0, 0, 0], ["Cu", "3a", 0, 0, 0.1877], ["Cu", "3a", 0, 0, 0.6875], ["Cu", "9b", 0.1666, 0.8334, 0.271], ["Cu", "9b", 0.1668, 0.8332, 0.7709], ["In", "3a", 0, 0, 0.3754], ["In", "3a", 0, 0, 0.4996], ["In", "3a", 0, 0, 0.8757]], "relaxed_in": "r²SCAN", "starting_structure": "a calculated one from the Alexandria database"}, "ground_state": {"method": "r²SCAN", "program": "our DFT code", "energy_above_hull_meV_per_atom": 0, "magnetic_order": "none"}, "run_times": {"this_property": ["Our DFT code, r²SCAN single point with Bader charges (12 atoms, 500 k-points): 48 s on 4 vCPUs (AMD EPYC)."]}}